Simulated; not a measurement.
{"formula": "Al2BiAs", "space_group": "I-42d", "property": "refractive index and optical absorption", "method": {"name": "r²SCAN+rVV10 by independent particles, moved to HSE06's gap, without excitons, local fields, phonons or spin–orbit coupling", "program": "dft", "known_error": "In our tests on 54 crystals with direct gaps over 1.2 eV, it missed the refractive index measured below the gap by 3% on average, while Abbe numbers were about a quarter too high, and absorption near the edge was often only half the measured."}, "notes": ["If p, d or f levels of Bi form a band edge, spin–orbit coupling mixes them, which can shrink the spread between polarisations.", "The onsets share the error of HSE06's gap. In our tests on 56 compounds of Tl, Pb or Bi, HSE06 without spin–orbit coupling missed the measured gap by 0.5 eV on average, and was usually too wide.", "The remaining notes are on the crystal's structure and ground state.", "Without spin–orbit coupling, the gap in r²SCAN+rVV10 of a compound of Pb, Bi or Po can be far wider than the real one, as it is in PbTe and Bi₂Te₃.", "With spin–orbit coupling a gap in r²SCAN+rVV10 is usually too narrow, so it needn't be nearer the real one than the gap without."], "caution": "Some of these results are doubtful; see the notes after them.", "values": {"refractive_index_at_long_wavelengths": 3.3, "electronic_permittivity": 10.9, "refractive_index_at_589_nm": 3.97, "refractive_index_at_589_nm_by_polarisation": {"across c": 3.96, "along c": 3.97}, "birefringence_at_long_wavelengths": 0.007, "birefringence_at_589_nm": 0.011, "abbe_number": null, "onset_of_direct_absorption_at_1_per_μm_eV": 1.56, "onset_above_band_gap_eV": 0.16, "onset_of_direct_absorption_at_10_per_μm_eV": 2.48, "direct_absorption_at_589_nm_per_μm": 3.7, "efficiency_of_an_ideal_solar_cell_0.5_μm_thick_by_direct_absorption_percent": 27.4}, "structure": {"cell": {"a": 6.004, "c": 11.914}, "sites": [["Al", "8d", 0.2852, 0.25, 0.125], ["Bi", "4a", 0, 0, 0], ["As", "4b", 0, 0, 0.5]], "relaxed_in": "r²SCAN+rVV10", "starting_structure": "a calculated one from the Alexandria database"}, "ground_state": {"method": "r²SCAN+rVV10", "program": "dft", "energy_above_hull_meV_per_atom": 44, "magnetic_order": "none"}, "notes_on_the_results": {"notes": ["Every transition is moved up by 0.19 eV, which makes the least direct gap 1.40 eV, as in HSE06. That is also its band gap.", "The transition across r²SCAN+rVV10's least direct gap, at Γ, is allowed: its Kane energy 2|p|²/m is 5.65 eV, as a mean over polarisations (0.00 across c and 17 along c). Another strong transition lies only 0.12 eV higher, and isn't counted.", "Some polarisation reaches 1 per μm at 1.48 eV, and at 1.59 eV all of them do, a spread of 0.11 eV. By axis, it is first reached at 1.59 eV across c and 1.48 eV along c.", "Up to 8 eV, the mean ε₂, smoothed, has a peak of 24 at 4.1 eV.", "Light of 589 nm lies above the direct gap, so the index there is the real part of a complex one, which we haven't tested and which can change fast with the wavelength. The mean index rises by 0.9232 from 656 to 486 nm, for an Abbe number of 3.2, which doesn't count, since the crystal absorbs at or near those wavelengths.", "Sunlight (AM1.5G) offers 32.8 mA/cm² above the band gap of 1.40 eV, of which a film 500 nm thick on a mirror, with no reflection at its front, absorbs 27.0. With only the radiative loss of a perfect absorber with that gap, a film's efficiency would be 27.4%.", "Spin–orbit coupling, which is left out, narrows the least direct gap by 0.33 eV, and may move the onsets by as much. The absorption at 589 nm could then be much stronger. A solar cell's efficiency could be far from this one."]}, "run_times": {"this_property": ["HSE06 single point with band energies (8 atoms, 75 k-points, bands at 4 k-points): 27 s on 16 vCPUs (AMD EPYC).", "r²SCAN+rVV10 single point with independent-particle optics, 2 runs (8 atoms, 75 k-points): 26 s (1 k-point for the optics, 13 empty bands) and 87 s (39 empty bands) on 4 vCPUs (Intel Xeon).", "Together these used 15 vCPU-minutes."]}}